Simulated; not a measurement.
{"material": "amorphous Si₇₅Al₂₅ oxynitride with 47% N", "nominal_atomic_percent": {"Al": 9.93, "N": 28.34, "O": 31.95, "Si": 29.78}, "how_its_cells_were_made": "The learned potential PET-MAD-S 1.6 cooled 6 melts of about 98 atoms (starting temperature 3800 to 4300 K) at 84 to 95 K/ps, with its pressure corrected to DFT's, to 45% of their starting temperature, and then to 300 K in a few ps. VASP, in r²SCAN+rVV10 without spin, then relaxed each glass's atoms and volume at 0 K. Springs kept the hot anions from pairing. So fast a quench leaves more disorder than a real glass has, and the composition may really crystallise or unmix.", "cell": "Number 2 of 6. One cell's values scatter about the glass's.", "atoms_in_the_cell": {"Al": 10, "N": 28, "O": 33, "Si": 30}, "structure": {"method": "A learned potential's quench, last relaxed in r²SCAN+rVV10 by our DFT code.", "cubic_cell_side_angstrom": 10.678, "positions_angstrom": {"Al": [[7.24, 10.38, 0.44], [10.6, 5.31, 5.34], [0.4, 8.83, 7.67], [4.25, 3.62, 0.14], [5.19, 0.38, 4.47], [3.21, 8.56, 3.25], [5.76, 8.79, 2.13], [5.18, 8.98, 9.57], [6.25, 3.82, 3.88], [3.82, 10.45, 1.32]], "N": [[1.44, 9.74, 8.9], [9.89, 5.17, 1.29], [1.71, 5.44, 5.54], [6.42, 7.14, 1.42], [7.84, 10.57, 7.23], [2.15, 9.29, 1.73], [3.43, 2.75, 1.56], [5.41, 9.79, 0.5], [9.76, 7.76, 8.17], [8.44, 9.45, 9.97], [2.32, 2.67, 4.31], [8.25, 5.46, 7.6], [3.06, 1.31, 8.17], [2.18, 8.19, 4.72], [8.49, 6.55, 10.14], [7.53, 1.13, 9.96], [7.24, 2.79, 7.67], [10.09, 4.09, 9.43], [4.21, 5.46, 0.51], [2.81, 7.8, 10.21], [4.44, 10.01, 3.05], [1.05, 0.04, 4.07], [3.51, 3.85, 6.8], [1.32, 1.21, 2.03], [9.58, 1.39, 8.16], [10.31, 2.64, 3.43], [0.96, 1.77, 9.99], [4.13, 9.45, 8.2]], "O": [[2.99, 3.61, 9.54], [5.43, 2.69, 10.01], [8.77, 9.45, 4.55], [1.14, 6.99, 1.92], [3.92, 4.39, 4.09], [7.62, 7.99, 6.45], [1.5, 5.65, 10.31], [9.8, 6.75, 5.73], [4.33, 7.33, 2.66], [2.95, 0.68, 0.07], [9.6, 3.93, 5.62], [10.06, 9.87, 2.16], [6.59, 4.39, 5.48], [2.63, 10.32, 6.17], [1.11, 3.05, 7.66], [7.49, 4.11, 9.94], [5.17, 2.2, 3.71], [8.5, 1.66, 5.38], [5.72, 5.04, 7.82], [5.74, 4.79, 2.53], [4.01, 6.5, 6.16], [0.02, 8.12, 0.03], [9.22, 7.55, 2.74], [0.93, 3.56, 1.18], [0.14, 9.53, 6.18], [10.62, 5.3, 3.5], [6.03, 7.5, 9.4], [7.89, 3.38, 3.45], [4.83, 0.83, 6.13], [3.48, 6.0, 8.55], [7.5, 9.61, 2.15], [6.39, 9.87, 4.92], [1.95, 7.74, 7.37]], "Si": [[1.96, 2.08, 0.77], [3.8, 0.17, 7.14], [8.28, 1.56, 6.98], [3.71, 2.95, 3.23], [2.72, 2.97, 8.05], [0.3, 4.69, 0.05], [6.9, 2.63, 9.42], [8.81, 6.99, 6.97], [7.66, 9.51, 5.83], [5.11, 6.08, 1.83], [2.03, 0.59, 9.33], [2.7, 8.62, 8.65], [6.94, 6.94, 10.57], [8.87, 9.14, 2.99], [1.46, 9.67, 5.31], [0.92, 10.32, 2.41], [10.32, 6.47, 2.31], [8.63, 5.04, 9.23], [2.45, 6.95, 5.87], [6.99, 4.39, 7.02], [1.5, 8.06, 0.69], [1.09, 1.7, 3.66], [2.75, 4.1, 5.27], [8.47, 0.14, 8.88], [4.25, 5.33, 7.3], [10.68, 2.56, 8.78], [3.08, 6.07, 10.1], [9.36, 8.02, 9.77], [9.0, 2.94, 4.51], [10.47, 3.98, 2.42]]}}, "density": {"method": "The volume that VASP's r²SCAN+rVV10 gave after the learned potential's quench.", "known_error": "It was 4% from the measured density (root mean square) in 45 oxide glasses and dense films.", "g_per_cm3": 2.77}, "thermal_conductivity": {"method": "Calculated by the harmonic theory of Allen and Feldman, in r²SCAN+rVV10 without spin, by our plane-wave PAW DFT code. That relaxed the cell's atoms again at its volume, to 0.003 eV/Å, and found its force constants by perturbation theory, at 500 eV and Γ. They were interpolated to 4×4×4 wavevectors, with the long-ranged forces of the Born charges. A mode's diffusivity sums its couplings to the others by the heat flux, and we gave that sum's delta function a Gaussian's standard deviation of 1.6 meV, which is four spacings of the lower half of the modes. The modes have Bose–Einstein statistics, and the structure is frozen at every temperature. Anharmonicity, the long free paths of sound waves, any electrons' heat and a film's interfaces are left out.", "known_error": "It usually reads low, and it failed its check on films. For about 55 bulk oxide glasses at room temperature, it gave a median 0.8 of the measured value, and 0.65 to 1.1 for eight in ten. About a quarter of those were measured as diffusivities, which we multiplied by our own heat capacities. For 19 oxide and nitride films the median was 0.8 too, but that range was 0.5 to 1.6, and it predicted the changes between one laboratory's films no better than assuming none. In–Zn and In–Ga–Zn oxides read 0.45 to 0.75, and no oxide of Hf or Zr could be checked. Other temperatures are nearly unchecked, and the cold values can be much lower still, as Si₃N₄'s was at 100 K.", "at_300_k_w_per_m_k": 1.17, "along_x_y_and_z_at_300_k_w_per_m_k": [1.03, 1.26, 1.23], "by_temperature_w_per_m_k": {"100 K": 0.468, "150 K": 0.727, "200 K": 0.921, "250 K": 1.07, "300 K": 1.17, "400 K": 1.32, "500 K": 1.41, "600 K": 1.47}}, "dielectric_response": {"method": "Perturbation theory in r²SCAN+rVV10 by our DFT code, on a shifted 2×2×2 mesh, with the ions' part from the harmonic modes at Γ. One soft mode can dominate that part in a cell.", "known_error": "These weren't themselves checked against measurements. In 356 oxide cells both constants were a median 2% above those of a method in VASP, whose static constant erred by about 25% against measured oxides. That one was 1.6 to 1.8 times too high for five of nine films with much La or Zr, and only 0.4 to 0.6 of the four highest measured constants, those of Nb₂O₅, SrTa₂O₆, LaLuO₃ and a bismuth borate.", "electronic_dielectric_constant": 3.12, "static_dielectric_constant": 7.36, "mean_born_charges_e": {"Al": 2.72, "N": -2.19, "O": -1.88, "Si": 3.21}}, "run_times": ["r²SCAN+rVV10 relaxation, perturbation theory with a field and Allen–Feldman sums in our DFT code (101 atoms): 396 s on 16 vCPUs (AMD EPYC)."]}